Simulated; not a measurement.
{"formula": "Cs4Au6S5", "space_group": "P31m", "property": "Mössbauer parameters", "of": {"nucleus": "197Au"}, "method": {"name": "r²SCAN+rVV10", "program": "dft", "known_error": "Those of linear gold(I) were 11 to 38% too small, and those of square-planar gold(III) up to 1.9 mm/s off, most of all where the measured one is near zero."}, "notes": ["Spin–orbit coupling is left out, which can move the gradients at and beside Au. In our tests it moved some heavy elements' by next to nothing, and Bi's in Bi₂Se₃ by over half.", "The line was fitted to shifts from −1.47 to +2.45 mm/s, so one outside that range may be further off.", "The remaining notes are on the crystal's structure and ground state.", "The gap in r²SCAN+rVV10 is typically 20 to 30% too narrow, by our tests.", "With spin–orbit coupling a gap in r²SCAN+rVV10 is usually too narrow, so it needn't be nearer the real one than the gap without."], "values": {"sites": {"Au": {"isomer_shift_mm_per_s": null, "quadrupole_splitting_mm_per_s": -5.73, "Vzz_1e21_V_per_m2": -54.0, "asymmetry": 0.08, "Vzz_axis": "towards a neighbouring S"}}}, "structure": {"cell": {"a": 10.245, "c": 5.195}, "sites": [["Cs", "1a", 0, 0, 0], ["Cs", "3c", 0.3987, 0, 0.2852], ["Au", "6d", 0.1703, 0.7166, 0.7622], ["S", "2b", "1/3", "2/3", 0.9953], ["S", "3c", 0.7509, 0, 0.5215]], "relaxed_in": "r²SCAN+rVV10", "starting_structure": "a measured one from the Crystallography Open Database"}, "ground_state": {"method": "r²SCAN+rVV10", "program": "dft", "energy_above_hull_meV_per_atom": 0, "magnetic_order": "none"}, "notes_on_the_results": {"notes": ["The parameters are for atoms at rest. Velocities are for the γ ray of 77.3 keV. The splitting has the sign of eQVzz, for the ground level's tabulated quadrupole moment Q of +547 mb (Stone, IAEA, INDC(NDS)-0833, 2021).", "At Au the isomer shift comes out as +3.13 mm/s.", "By Löwdin's projections in the DFT code, Au's d orbitals hold 9.65 electrons, and dxy + dx²−y² − (dxz + dyz)/2 − dz² is +0.25, with z along the axis of Vzz. These counts move charge from anions to cations, so they compare only between sites with like neighbours, and to about 0.03 electron. A positive imbalance makes Vzz more positive, but uneven p orbitals, which aren't counted, often outweigh it.", "The isomer shift is against a source in Pt, from the density at the nucleus by a straight line that is fitted to the measured shifts of 12 sites. It misses those by nearly a fifth of their range, so the shift isn't given as a value."]}, "run_times": {"this_property": ["r²SCAN+rVV10 single point with electric field gradients (15 atoms, 112 k-points): 35 s on 4 vCPUs (Intel Xeon).", "r²SCAN+rVV10 single point (15 atoms, 112 k-points): 58 s on 4 vCPUs (AMD EPYC).", "Together these used 6.2 vCPU-minutes."]}}